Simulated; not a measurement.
{"formula": "C6H7ClN2O2", "space_group": "P-1", "property": "Bader charges", "method": {"name": "r²SCAN+rVV10, with Bader's analysis of the density", "program": "our DFT code", "known_error": "In our tests on over 100 crystals, our DFT code's and VASP's mean charges of an element differed by 0.01 e in the median, and by about 0.3 e at most, in perchlorates, where our DFT code's match a calculation with all the electrons."}, "notes": ["Sites are numbered by element in the order of the structure's list, and are given only where an element's atoms differ by 0.05 e or more.", "A Bader charge is not an oxidation state: in a salt it's usually smaller, and in an alloy it also counts how the atoms share the space.", "Our own script averages the atoms' charges, and gives any maximum of the density on a bond between two like atoms of a non-metal or metalloid to those atoms.", "The remaining notes are on the crystal's structure and ground state.", "In a crystal of molecules, the gap in r²SCAN+rVV10 was typically 35 to 45% narrower than by G₀W₀ in our tests."], "values": {"mean_charges_e": {"C": 0.09, "H": 0.29, "O": -0.49, "N": -0.41, "Cl": -0.76}, "charges_of_unlike_sites_e": {"C1": -0.02, "C2": 0.28, "C3": 0.01, "C4": 0.03, "C5": 0.03, "C6": 0.22, "C7": 0.02, "C8": 0.02, "C9": -0.01, "C10": 0.22, "C11": 0.27, "C12": 0.02, "H1": 0.5, "H2": 0.12, "H3": 0.49, "H4": 0.1, "H5": 0.14, "H6": 0.14, "H7": 0.49, "H8": 0.14, "H9": 0.13, "H10": 0.5, "H11": 0.13, "H12": 0.14, "H13": 0.5, "H14": 0.49, "N1": -1.2, "N2": 0.37, "N3": 0.37, "N4": -1.18}, "mean_basin_volumes_Å3": {"C": 10.2, "H": 4.3, "O": 16.0, "N": 9.8, "Cl": 32.9}}, "structure": {"cell": {"a": 6.613, "b": 7.784, "c": 14.592, "alpha": 87.15, "beta": 80.4, "gamma": 72.78}, "sites": [["C", "2i", 0.0799, 0.4368, 0.21], ["C", "2i", 0.0921, 0.609, 0.1868], ["C", "2i", 0.1005, 0.3729, 0.2997], ["C", "2i", 0.1208, 0.721, 0.251], ["C", "2i", 0.1276, 0.482, 0.3662], ["C", "2i", 0.1351, 0.6542, 0.3404], ["C", "2i", 0.3442, 0.7707, 0.6627], ["C", "2i", 0.3441, 0.9366, 0.6235], ["C", "2i", 0.3716, 0.7362, 0.7548], ["C", "2i", 0.3755, 0.0643, 0.678], ["C", "2i", 0.4017, 0.8682, 0.8071], ["C", "2i", 0.4063, 0.0343, 0.7702], ["H", "2i", 0.0844, 0.3272, 0.9206], ["H", "2i", 0.0537, 0.3532, 0.1585], ["H", "2i", 0.0802, 0.8039, 0.0839], ["H", "2i", 0.0944, 0.2378, 0.3181], ["H", "2i", 0.1285, 0.8558, 0.2331], ["H", "2i", 0.1431, 0.4354, 0.4364], ["H", "2i", 0.1771, 0.5905, 0.0427], ["H", "2i", 0.3204, 0.9661, 0.5522], ["H", "2i", 0.3246, 0.6671, 0.6214], ["H", "2i", 0.3202, 0.9103, 0.9518], ["H", "2i", 0.3725, 0.6064, 0.7857], ["H", "2i", 0.4333, 0.1371, 0.8102], ["H", "2i", 0.4182, 0.1528, 0.0868], ["H", "2i", 0.4421, 0.6962, 0.9197], ["O", "2i", 0.1483, 0.7187, 0.4913], ["O", "2i", 0.1714, 0.9221, 0.3867], ["O", "2i", 0.3536, 0.2643, 0.5552], ["O", "2i", 0.4004, 0.3521, 0.6864], ["N", "2i", 0.0651, 0.6748, 0.0933], ["N", "2i", 0.1532, 0.7733, 0.4111], ["N", "2i", 0.3764, 0.2392, 0.6369], ["N", "2i", 0.4376, 0.8274, 0.9026], ["Cl", "2i", 0.1531, 0.0584, 0.0738], ["Cl", "2i", 0.3523, 0.4166, 0.9343]], "relaxed_in": "r²SCAN+rVV10", "starting_structure": "a measured one from the Crystallography Open Database"}, "ground_state": {"method": "r²SCAN+rVV10", "program": "our DFT code", "energy_above_hull_meV_per_atom": 369, "magnetic_order": "none"}, "notes_on_the_results": {"notes": ["The remaining notes are on the crystal's structure and ground state.", "Its volume ends 8% smaller than in the measured structure from which it began. The calculation leaves out thermal and zero-point expansion.", "Another structure of this formula, a measured one (COD 2010778) in space group P-1 too, made of separate Cl and C₆H₇O₂N₂ groups whose atoms are bonded differently, lies 209 meV per atom below the crystal."]}, "run_times": {"this_property": ["Our DFT code, r²SCAN+rVV10 single point with Bader charges (72 atoms, 60 k-points): 49 s on 16 vCPUs (Intel Xeon)."]}}